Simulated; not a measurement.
{"series": "CH₃, at the dangling bond that H114 leaves in a stack of HfO₂/SiO₂ on Si(001), and in stacks of the same bonding, by the channel's share of Ge", "what_changes": "the channel's share of Ge", "about": "These values are gathered from the members' own records, and the series may have further members that aren't given here. A pair of members is compared in the methods that have both. The methods disagree on it if two put it in opposite orders, each by more than any stated margin, and it's otherwise too close to tell if one is within that margin. Signs are counted likewise. A percentage is null where the mean size is within the margin. Agreement between methods doesn't show that they're right.", "quantities": [{"quantity": "the binding energy against the free atoms or radicals, in eV, with the Fermi level at mid-gap in the material that each member names", "methods_and_checks": [{"for": ["0%: a dangling bond on Si, backed by two Si and one O, with Si"], "about": "Plane-wave PAW DFT, with waves that fade out about a cutoff of 510 eV and end at 561, the one k-point (¼, ¼, ¼) and 0.01 eV of Gaussian smearing. The meta-GGA r²SCAN and the screened hybrid HSE06 each relaxed all the atoms, at a fixed lattice. The learned potential PET-MAD proposed the forms. Each defect is in its lowest held charge, and a group such as OH is whole unless a note says otherwise. A layer's band edges are calculated apart, in the same functional on a k-mesh, and lined up by the potential at its inner atoms. They are the bulk material's, and lack a thin layer's confinement, though a monolayer's are those of the lone sheet. A crystal's have r²SCAN's shift from spin–orbit coupling, which nothing else has, and a glass's lie in the tails of its bands. Against 10 measured activation energies of H₂'s reaction with dangling bonds and of the H's loss, with zero-point terms, HSE06 was 0.35 eV off on average (16% of their size). That missed our marks, but beat predicting no change between like cases. The others' mean misses were: HISS 0.36 eV (17%), r²SCAN 0.39 eV (18%). At the Si and Ge of a channel, its barriers counted from H₂ in the gas were on average 0.33 eV too low (21%), and its energies to free an H atom 0.48 eV too high (18%). Some of the measured barriers count from H₂ dissolved in the oxide, which could move that first error by 0.1 eV (6%) either way. Those are all in Si, SiGe, SiC or SiO₂, and no other material's, passivant's or step's energy was checked. r²SCAN's anharmonic X–H stretches were on average 2.6% from 12 measured ones, some of them on free surfaces. That failed our check, as it did no better between like cases than predicting no change. Against 10 measured levels of dangling bonds at Si and SiC under SiO₂, HSE06 was 0.58 eV off on average (28% of the gap). That failed our check, as it did no better between like cases than predicting no change. On Si its +1/0 levels were on average 0.31 eV too low (28%), and its 0/−1 levels 0.13 eV too high (12%). On SiC those of a C adatom over a second-layer C, which may not be the measured centre, were 2.01 eV too high (62%). Against 46 measured levels of main-group defects in bulk crystals, placed in the middle of such stacks' channels, HSE06 gave a value for 43, and was 0.13 eV off on average (7% of the gap). That missed our marks, but beat predicting no change between like cases. Against 24 measured levels of transition metals placed likewise, HSE06 was 0.18 eV off on average (13% of the gap). That passed our check. Against 9 measured levels in insulators, which are less surely assigned, HSE06 gave a value for 7, and was 0.54 eV off on average (8% of the insulator's calculated gap), mostly too low. That missed our marks, but beat predicting no change between like cases. Against 36 measured valence offsets at insulators, HSE06 was 0.73 eV off on average (36% of their size), mostly too low. That missed our marks, but beat predicting no change between like cases. HSE06's isotropic hyperfine couplings were a median of 22% from 9 measured ones. That missed our marks, but beat predicting no change between like cases. For HfO₂/SiO₂ on Si(001), the HSE06 barrier for holes from Si into amorphous SiO₂, as a mean over its interfaces, is 0.61 eV (14%) under the median of 4 laboratories' measurements. For HfO₂/SiO₂ on Si(001), the HSE06 barrier for holes from amorphous HfO₂ into amorphous SiO₂, as a mean over its interfaces, is 0.54 eV (53%) under the median of 2 laboratories' measurements. For HfO₂/SiO₂ on Si(001), the HSE06 barrier for electrons from the valence edge of Si into amorphous SiO₂, as a mean over its interfaces, is 0.63 eV (15%) under the median of 2 laboratories' measurements. "}, {"for": ["25%: a dangling bond on Si, backed by two Ge and one O, with Si₀.₇₅Ge₀.₂₅"], "about": "Plane-wave PAW DFT, with waves that fade out about a cutoff of 510 eV and end at 561, the one k-point (¼, ¼, ¼) and 0.01 eV of Gaussian smearing. The meta-GGA r²SCAN and the screened hybrid HSE06 each relaxed all the atoms, at a fixed lattice. The learned potential PET-MAD proposed the forms. Each defect is in its lowest held charge, and a group such as OH is whole unless a note says otherwise. A layer's band edges are calculated apart, in the same functional on a k-mesh, and lined up by the potential at its inner atoms. They are the bulk material's, and lack a thin layer's confinement, though a monolayer's are those of the lone sheet. A crystal's have r²SCAN's shift from spin–orbit coupling, which nothing else has, and a glass's lie in the tails of its bands. Against 10 measured activation energies of H₂'s reaction with dangling bonds and of the H's loss, with zero-point terms, HSE06 was 0.35 eV off on average (16% of their size). That missed our marks, but beat predicting no change between like cases. The others' mean misses were: HISS 0.36 eV (17%), r²SCAN 0.39 eV (18%). At the Si and Ge of a channel, its barriers counted from H₂ in the gas were on average 0.33 eV too low (21%), and its energies to free an H atom 0.48 eV too high (18%). Some of the measured barriers count from H₂ dissolved in the oxide, which could move that first error by 0.1 eV (6%) either way. Those are all in Si, SiGe, SiC or SiO₂, and no other material's, passivant's or step's energy was checked. r²SCAN's anharmonic X–H stretches were on average 2.6% from 12 measured ones, some of them on free surfaces. That failed our check, as it did no better between like cases than predicting no change. Against 10 measured levels of dangling bonds at Si and SiC under SiO₂, HSE06 was 0.58 eV off on average (28% of the gap). That failed our check, as it did no better between like cases than predicting no change. On Si its +1/0 levels were on average 0.31 eV too low (28%), and its 0/−1 levels 0.13 eV too high (12%). On SiC those of a C adatom over a second-layer C, which may not be the measured centre, were 2.01 eV too high (62%). Against 46 measured levels of main-group defects in bulk crystals, placed in the middle of such stacks' channels, HSE06 gave a value for 43, and was 0.13 eV off on average (7% of the gap). That missed our marks, but beat predicting no change between like cases. Against 24 measured levels of transition metals placed likewise, HSE06 was 0.18 eV off on average (13% of the gap). That passed our check. Against 9 measured levels in insulators, which are less surely assigned, HSE06 gave a value for 7, and was 0.54 eV off on average (8% of the insulator's calculated gap), mostly too low. That missed our marks, but beat predicting no change between like cases. Against 36 measured valence offsets at insulators, HSE06 was 0.73 eV off on average (36% of their size), mostly too low. That missed our marks, but beat predicting no change between like cases. HSE06's isotropic hyperfine couplings were a median of 22% from 9 measured ones. That missed our marks, but beat predicting no change between like cases. For HfO₂/SiO₂ on Si₀.₇₅Ge₀.₂₅(001), the HSE06 barrier for holes from amorphous HfO₂ into amorphous SiO₂, as a mean over its interfaces, is 0.54 eV (53%) under the median of 2 laboratories' measurements. "}], "members": [{"member": "0%: a dangling bond on Si, backed by two Si and one O, with Si", "note": "The stack was built round an H atom at this site, so a larger passivant may have less room than one that was there as the insulator grew.", "HSE06": 3.44, "HISS": 3.48, "r²SCAN": 3.41}, {"member": "25%: a dangling bond on Si, backed by two Ge and one O, with Si₀.₇₅Ge₀.₂₅", "note": "The stack was built round an H atom at this site, so a larger passivant may have less room than one that was there as the insulator grew.", "HSE06": 3.46, "HISS": 3.51, "r²SCAN": 3.44}], "agreement": {"margin": 0.05, "all methods": {"on_each_member's_sign": {"agree": 2, "disagree": 0}, "on_each_pair's_order": {"agree": 0, "disagree": 0, "too_close_to_tell": 1}}, "HISS against HSE06": {"on_each_member's_sign": {"agree": 2, "disagree": 0}, "on_each_pair's_order": {"agree": 0, "disagree": 0, "too_close_to_tell": 1}, "mean_difference": 0.045, "mean_absolute_difference_as_percent_of_the_mean_size": 1.3, "mean_absolute_difference_in_changes_between_members_as_percent_of_their_mean_size": null}, "r²SCAN against HSE06": {"on_each_member's_sign": {"agree": 2, "disagree": 0}, "on_each_pair's_order": {"agree": 0, "disagree": 0, "too_close_to_tell": 1}, "mean_difference": -0.025, "mean_absolute_difference_as_percent_of_the_mean_size": 0.7, "mean_absolute_difference_in_changes_between_members_as_percent_of_their_mean_size": null}}}, {"quantity": "the energy that passivation takes up, in eV, with atoms exchanged with their elements and the Fermi level at mid-gap in the material that each member names", "methods_and_checks": [{"for": ["0%: a dangling bond on Si, backed by two Si and one O, with Si"], "about": "Plane-wave PAW DFT, with waves that fade out about a cutoff of 510 eV and end at 561, the one k-point (¼, ¼, ¼) and 0.01 eV of Gaussian smearing. The meta-GGA r²SCAN and the screened hybrid HSE06 each relaxed all the atoms, at a fixed lattice. The learned potential PET-MAD proposed the forms. Each defect is in its lowest held charge, and a group such as OH is whole unless a note says otherwise. A layer's band edges are calculated apart, in the same functional on a k-mesh, and lined up by the potential at its inner atoms. They are the bulk material's, and lack a thin layer's confinement, though a monolayer's are those of the lone sheet. A crystal's have r²SCAN's shift from spin–orbit coupling, which nothing else has, and a glass's lie in the tails of its bands. Against 10 measured activation energies of H₂'s reaction with dangling bonds and of the H's loss, with zero-point terms, HSE06 was 0.35 eV off on average (16% of their size). That missed our marks, but beat predicting no change between like cases. The others' mean misses were: HISS 0.36 eV (17%), r²SCAN 0.39 eV (18%). At the Si and Ge of a channel, its barriers counted from H₂ in the gas were on average 0.33 eV too low (21%), and its energies to free an H atom 0.48 eV too high (18%). Some of the measured barriers count from H₂ dissolved in the oxide, which could move that first error by 0.1 eV (6%) either way. Those are all in Si, SiGe, SiC or SiO₂, and no other material's, passivant's or step's energy was checked. r²SCAN's anharmonic X–H stretches were on average 2.6% from 12 measured ones, some of them on free surfaces. That failed our check, as it did no better between like cases than predicting no change. Against 10 measured levels of dangling bonds at Si and SiC under SiO₂, HSE06 was 0.58 eV off on average (28% of the gap). That failed our check, as it did no better between like cases than predicting no change. On Si its +1/0 levels were on average 0.31 eV too low (28%), and its 0/−1 levels 0.13 eV too high (12%). On SiC those of a C adatom over a second-layer C, which may not be the measured centre, were 2.01 eV too high (62%). Against 46 measured levels of main-group defects in bulk crystals, placed in the middle of such stacks' channels, HSE06 gave a value for 43, and was 0.13 eV off on average (7% of the gap). That missed our marks, but beat predicting no change between like cases. Against 24 measured levels of transition metals placed likewise, HSE06 was 0.18 eV off on average (13% of the gap). That passed our check. Against 9 measured levels in insulators, which are less surely assigned, HSE06 gave a value for 7, and was 0.54 eV off on average (8% of the insulator's calculated gap), mostly too low. That missed our marks, but beat predicting no change between like cases. Against 36 measured valence offsets at insulators, HSE06 was 0.73 eV off on average (36% of their size), mostly too low. That missed our marks, but beat predicting no change between like cases. HSE06's isotropic hyperfine couplings were a median of 22% from 9 measured ones. That missed our marks, but beat predicting no change between like cases. For HfO₂/SiO₂ on Si(001), the HSE06 barrier for holes from Si into amorphous SiO₂, as a mean over its interfaces, is 0.61 eV (14%) under the median of 4 laboratories' measurements. For HfO₂/SiO₂ on Si(001), the HSE06 barrier for holes from amorphous HfO₂ into amorphous SiO₂, as a mean over its interfaces, is 0.54 eV (53%) under the median of 2 laboratories' measurements. For HfO₂/SiO₂ on Si(001), the HSE06 barrier for electrons from the valence edge of Si into amorphous SiO₂, as a mean over its interfaces, is 0.63 eV (15%) under the median of 2 laboratories' measurements. "}, {"for": ["25%: a dangling bond on Si, backed by two Ge and one O, with Si₀.₇₅Ge₀.₂₅"], "about": "Plane-wave PAW DFT, with waves that fade out about a cutoff of 510 eV and end at 561, the one k-point (¼, ¼, ¼) and 0.01 eV of Gaussian smearing. The meta-GGA r²SCAN and the screened hybrid HSE06 each relaxed all the atoms, at a fixed lattice. The learned potential PET-MAD proposed the forms. Each defect is in its lowest held charge, and a group such as OH is whole unless a note says otherwise. A layer's band edges are calculated apart, in the same functional on a k-mesh, and lined up by the potential at its inner atoms. They are the bulk material's, and lack a thin layer's confinement, though a monolayer's are those of the lone sheet. A crystal's have r²SCAN's shift from spin–orbit coupling, which nothing else has, and a glass's lie in the tails of its bands. Against 10 measured activation energies of H₂'s reaction with dangling bonds and of the H's loss, with zero-point terms, HSE06 was 0.35 eV off on average (16% of their size). That missed our marks, but beat predicting no change between like cases. The others' mean misses were: HISS 0.36 eV (17%), r²SCAN 0.39 eV (18%). At the Si and Ge of a channel, its barriers counted from H₂ in the gas were on average 0.33 eV too low (21%), and its energies to free an H atom 0.48 eV too high (18%). Some of the measured barriers count from H₂ dissolved in the oxide, which could move that first error by 0.1 eV (6%) either way. Those are all in Si, SiGe, SiC or SiO₂, and no other material's, passivant's or step's energy was checked. r²SCAN's anharmonic X–H stretches were on average 2.6% from 12 measured ones, some of them on free surfaces. That failed our check, as it did no better between like cases than predicting no change. Against 10 measured levels of dangling bonds at Si and SiC under SiO₂, HSE06 was 0.58 eV off on average (28% of the gap). That failed our check, as it did no better between like cases than predicting no change. On Si its +1/0 levels were on average 0.31 eV too low (28%), and its 0/−1 levels 0.13 eV too high (12%). On SiC those of a C adatom over a second-layer C, which may not be the measured centre, were 2.01 eV too high (62%). Against 46 measured levels of main-group defects in bulk crystals, placed in the middle of such stacks' channels, HSE06 gave a value for 43, and was 0.13 eV off on average (7% of the gap). That missed our marks, but beat predicting no change between like cases. Against 24 measured levels of transition metals placed likewise, HSE06 was 0.18 eV off on average (13% of the gap). That passed our check. Against 9 measured levels in insulators, which are less surely assigned, HSE06 gave a value for 7, and was 0.54 eV off on average (8% of the insulator's calculated gap), mostly too low. That missed our marks, but beat predicting no change between like cases. Against 36 measured valence offsets at insulators, HSE06 was 0.73 eV off on average (36% of their size), mostly too low. That missed our marks, but beat predicting no change between like cases. HSE06's isotropic hyperfine couplings were a median of 22% from 9 measured ones. That missed our marks, but beat predicting no change between like cases. For HfO₂/SiO₂ on Si₀.₇₅Ge₀.₂₅(001), the HSE06 barrier for holes from amorphous HfO₂ into amorphous SiO₂, as a mean over its interfaces, is 0.54 eV (53%) under the median of 2 laboratories' measurements. "}], "members": [{"member": "0%: a dangling bond on Si, backed by two Si and one O, with Si", "note": "The stack was built round an H atom at this site, so a larger passivant may have less room than one that was there as the insulator grew.", "HSE06": -2.33, "HISS": -2.49, "r²SCAN": -2.31}, {"member": "25%: a dangling bond on Si, backed by two Ge and one O, with Si₀.₇₅Ge₀.₂₅", "note": "The stack was built round an H atom at this site, so a larger passivant may have less room than one that was there as the insulator grew.", "HSE06": -2.35, "HISS": -2.51, "r²SCAN": -2.33}], "agreement": {"margin": 0.05, "all methods": {"on_each_member's_sign": {"agree": 2, "disagree": 0}, "on_each_pair's_order": {"agree": 0, "disagree": 0, "too_close_to_tell": 1}}, "HISS against HSE06": {"on_each_member's_sign": {"agree": 2, "disagree": 0}, "on_each_pair's_order": {"agree": 0, "disagree": 0, "too_close_to_tell": 1}, "mean_difference": -0.16, "mean_absolute_difference_as_percent_of_the_mean_size": 6.8, "mean_absolute_difference_in_changes_between_members_as_percent_of_their_mean_size": null}, "r²SCAN against HSE06": {"on_each_member's_sign": {"agree": 2, "disagree": 0}, "on_each_pair's_order": {"agree": 0, "disagree": 0, "too_close_to_tell": 1}, "mean_difference": 0.02, "mean_absolute_difference_as_percent_of_the_mean_size": 0.9, "mean_absolute_difference_in_changes_between_members_as_percent_of_their_mean_size": null}}}]}